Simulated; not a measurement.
{"conductor": "Ta (bcc)", "boundary": "Σ87 (11 -7 2)[11-2] symmetric tilt boundary", "disorientation_deg": 30.4, "series": ["The resistance of grain boundaries in Ta (bcc): symmetric tilt about [11-2]", "The resistance of the Σ87 (11 -7 2)[11-2] symmetric tilt boundary in cubic conductors"], "method": "Landauer transmission at zero bias between two semi-infinite perfect crystals, from plane-wave PAW DFT in our DFT code, in r²SCAN, PBEsol, LAK (the meta-GGA of Lebeda, Aschebrock and Kümmel) and PBEsol+SOC (with spin–orbit coupling), all on one structure. The junction's potential comes from a slab of 196 atoms, with about 15 Å or more of each crystal, k-points that span 38 Å or more, a Gaussian smearing of 0.1 eV and no search for lower electronic states. Each crystal's potential comes from a bulk run of its own. The plane waves fade out smoothly around 330 eV in r²SCAN, 300 eV in PBEsol, 570 eV in LAK and 300 eV in PBEsol+SOC. The conductance per area, G, is averaged over the electrons' energies at 300 K, with the atoms at rest, and is summed over 237 inequivalent k-points in r²SCAN, which the program refined. With G₁ and G₂ the perfect crystals' ballistic conductances, the specific resistance is 1/G − (1/G₁ + 1/G₂)/2, a formula that takes the arriving electrons' directions to be randomised. 1 fΩ m² is 10⁻¹⁵ Ω m². In r²SCAN, PBEsol, LAK and PBEsol+SOC we left out the program's second self-consistent run, at 300 K and on refined k-points.", "structure_found_by": "The clean boundary is flat, ordered and at 0 K. 4,318 trials on interatomic potentials, ranked by the learned potential PET-MAD, proposed its forms. r²SCAN relaxed the best in a periodic bicrystal, whose boundaries are about 13 Å apart, and this is the lowest that ended soundly, or the simplest that ties with it. It was then set between two perfect crystals at r²SCAN's lattice, which were held at the offset of that bicrystal's grains, and r²SCAN relaxed the 19 Å between them again, in a slab with about 7 Å or more of each.", "tests": "On 15 ordered grain boundaries in 11 conductors, 25 Å of each crystal in the slab changed the resistance by at most 0.5%. Relaxing a region about 10 Å thicker around each of those boundaries changed its resistance by at most 2%. As a second code, SIESTA with TBtrans repeated 200 of our smaller ordered boundaries in PBEsol, on the same structures and by the same formula. Of those, 95 had a guest, and 183 were drawn at random. It gave no result on 2 more. Our DFT code's whole resistance differed from SIESTA's by a median 1.3%, and by at most 20%.", "lab_check": "This method missed its lab check. As a share of what measured polycrystals show for each boundary crossed, which is itself uncertain by up to twofold, the median resistance of clean coincidence boundaries was about 90% in Al, 20% in Cu and 20% in Ni. Against less certain measurements it was about 50% in Au and 80% in Mo. Aluminium's coherent twin resisted 9 times as much as in its one measurement, in each of two programs. Earlier studies by this method missed too, as real boundaries in bulk metals resisted more than the calculated ones.", "doubts": ["Some of these results are doubtful; see the notes after them."], "results": {"r²SCAN": {"specific_resistance_fOhm_m2": 0.76, "conductance_per_fOhm_m2": 0.7471, "perfect_crystal's_ballistic_conductance_per_fOhm_m2": 1.73, "percent_of_channels_reflected": 56.8, "program's_estimate_of_the_k_sum's_error_in_the_conductance_percent": 0.7}, "PBEsol": {"specific_resistance_fOhm_m2": 0.716, "conductance_per_fOhm_m2": 0.7811, "perfect_crystal's_ballistic_conductance_per_fOhm_m2": 1.77, "percent_of_channels_reflected": 55.9, "program's_estimate_of_the_k_sum's_error_in_the_conductance_percent": 0.7}, "LAK": {"specific_resistance_fOhm_m2": 0.821, "conductance_per_fOhm_m2": 0.6996, "perfect_crystal's_ballistic_conductance_per_fOhm_m2": 1.64, "percent_of_channels_reflected": 57.4, "program's_estimate_of_the_k_sum's_error_in_the_conductance_percent": 0.8}, "PBEsol+SOC": {"specific_resistance_fOhm_m2": 0.729, "conductance_per_fOhm_m2": 0.7711, "perfect_crystal's_ballistic_conductance_per_fOhm_m2": 1.76, "percent_of_channels_reflected": 56.2, "program's_estimate_of_the_k_sum's_error_in_the_conductance_percent": 0.8}}, "range_across_methods_as_percent_of_their_mean": 13.9, "resistivity_that_one_such_boundary_across_a_line_every_10_nm_would_add_uOhm_cm": {"r²SCAN": 7.6, "PBEsol": 7.16, "LAK": 8.21, "PBEsol+SOC": 7.29}, "copper_calculated_likewise": {"boundary": "Σ5 (210)[001] symmetric tilt boundary", "specific_resistance_fOhm_m2": {"r²SCAN": 0.142, "PBEsol": 0.14, "LAK": 0.146}, "this_boundary's_over_that": {"r²SCAN": 5.4, "PBEsol": 5.1, "LAK": 5.6}}, "the_boundary": {"about": "In r²SCAN, for the clean boundary in the periodic bicrystal. A bond joins atoms within 3.99 Å. An atom is disturbed if its neighbours lie, as a root mean square, over a tenth of the shortest bond from their places in either grain. The grains are distorted even in their middles, so the bicrystal's two boundaries interact. ", "lattice_constants_A": [3.305, 3.305, 3.305], "energy_J_m2": 1.517, "excess_volume_A3_per_A2": 0.16, "repeat's_area_A2": 72.0, "the_boundary's_plane_is": "no mirror or glide plane", "disturbed_atoms_per_nm2": 31.9, "net_bonds_missing_per_nm2": 1.4, "shortest_distances_A": {"bicrystal": {"Ta–Ta": 2.53}, "bulk": {"Ta–Ta": 2.86}}}, "its_electrons": {"method": "r²SCAN", "percent_reflected_at_0.15_eV_below_the_Fermi_level_at_it_and_0.15_eV_above": [58, 57, 56], "least_and_most_Bader_charge_e": {"between_the_crystals": {"Ta": [-0.29, 0.17]}, "in_the_lower_crystal": {"Ta": 0.0}}}, "structure": {"repeat_in_the_plane_A": [[8.0951, 0.0, 0.0], [4.0476, 8.8985, 0.0]], "lower_crystal": {"fills_the_heights_below_A": 3.326, "vectors_A": [[-8.0951, 0.0, 0.0], [-4.0476, -8.8985, 0.0], [2.6984, 0.9205, 0.2505]], "atoms_A": [["Ta", 11.26, 8.082, 6.458]]}, "atoms_between_A": [["Ta", 7.225, 5.933, 3.435], ["Ta", 9.917, 6.861, 3.695], ["Ta", 4.513, 7.771, 3.957], ["Ta", 7.22, 8.7, 4.203], ["Ta", 5.867, 0.718, 4.475], ["Ta", 8.565, 1.636, 4.702], ["Ta", 3.179, 2.566, 4.951], ["Ta", 5.874, 3.486, 5.228], ["Ta", 8.567, 4.416, 5.442], ["Ta", 3.171, 5.329, 5.717], ["Ta", 5.853, 6.244, 5.944], ["Ta", 8.552, 7.173, 6.198], ["Ta", 11.261, 8.075, 6.48], ["Ta", 1.841, 0.091, 6.698], ["Ta", 4.533, 1.04, 6.991], ["Ta", 7.241, 1.946, 7.211], ["Ta", 1.896, 2.869, 7.392], ["Ta", 4.516, 3.817, 7.757], ["Ta", 7.172, 4.763, 7.925], ["Ta", 9.915, 5.659, 8.23], ["Ta", 4.507, 6.556, 8.479], ["Ta", 7.199, 7.495, 8.687], ["Ta", 9.902, 8.404, 9.01], ["Ta", 0.515, 0.389, 9.211], ["Ta", 3.261, 1.323, 9.521], ["Ta", 8.699, 3.162, 9.67], ["Ta", 5.959, 2.231, 9.675], ["Ta", 3.093, 4.171, 10.444], ["Ta", 5.766, 5.088, 10.576], ["Ta", 8.475, 5.968, 10.649], ["Ta", 11.1, 6.947, 10.954], ["Ta", 5.801, 7.923, 11.186], ["Ta", 8.731, 8.665, 11.753], ["Ta", 7.436, 0.615, 11.947], ["Ta", 2.071, 1.745, 11.983], ["Ta", 7.705, 3.428, 11.987], ["Ta", 4.861, 2.575, 12.03], ["Ta", 4.17, 5.897, 13.03], ["Ta", 7.035, 6.675, 13.042], ["Ta", 9.475, 5.228, 13.244], ["Ta", 6.291, 4.235, 14.014], ["Ta", 3.458, 3.332, 14.097], ["Ta", 8.901, 2.406, 14.337], ["Ta", 6.201, 1.483, 14.34], ["Ta", 3.543, 0.517, 14.403], ["Ta", 4.939, 8.499, 14.512], ["Ta", 10.347, 7.647, 14.688], ["Ta", 7.779, 6.673, 15.535], ["Ta", 4.966, 5.848, 15.715], ["Ta", 2.264, 4.887, 15.935], ["Ta", 7.687, 3.88, 16.336], ["Ta", 4.947, 2.957, 16.466], ["Ta", 2.266, 2.013, 16.642], ["Ta", 7.628, 1.072, 16.811], ["Ta", 4.921, 0.182, 17.006], ["Ta", 6.264, 8.192, 17.331], ["Ta", 3.574, 7.295, 17.556], ["Ta", 9.008, 6.367, 17.93], ["Ta", 6.292, 5.457, 18.19], ["Ta", 3.595, 4.528, 18.409], ["Ta", 8.999, 3.571, 18.684], ["Ta", 6.277, 2.634, 18.904], ["Ta", 3.592, 1.719, 19.117], ["Ta", 0.9, 0.799, 19.349], ["Ta", 10.346, 8.786, 19.582], ["Ta", 7.641, 7.884, 19.89], ["Ta", 4.935, 6.972, 20.145], ["Ta", 10.333, 6.05, 20.408], ["Ta", 7.625, 5.116, 20.672], ["Ta", 4.924, 4.198, 20.893], ["Ta", 2.236, 3.27, 21.144], ["Ta", 7.628, 2.338, 21.389], ["Ta", 4.934, 1.425, 21.622], ["Ta", 2.241, 0.504, 21.881], ["Ta", 11.681, 8.486, 22.141], ["Ta", 8.984, 7.572, 22.407]], "upper_crystal": {"fills_the_heights_above_A": 22.525, "vectors_A": [[8.0951, 0.0, 0.0], [4.0476, 8.8985, 0.0], [-2.6984, -0.9205, 0.2505]], "atoms_A": [["Ta", 0.883, 0.817, 19.393]]}}, "notes_on_the_results": {"doubts": ["The bicrystal in which it was searched was distorted even in its grains' middles, so thicker grains may have another form."]}, "run_times": ["r²SCAN relaxation between two leads, in our DFT code (132 atoms): 22 s on one H100.", "r²SCAN transmission in our DFT code (196 atoms): 306 s on one H100.", "PBEsol transmission in our DFT code (196 atoms): 379 s on one H100.", "LAK transmission in our DFT code (196 atoms): 316 s on one H100.", "PBEsol+SOC transmission in our DFT code (196 atoms): 2,226 s on one H100."]}